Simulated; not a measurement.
{"formula": "Er2RhSi3", "space_group": "P6_3/mmc", "property": "pair of antisites", "of": {"defect": "Rh and Si on each other's sites", "charge": 0}, "method": {"name": "r²SCAN supercell, relaxed in a fixed cell", "program": "our DFT code", "known_error": "It wasn't checked against measurement; in our tests larger cells changed it by up to 0.52 eV, and may change it by more where the two atoms aren't neighbours or leave their sites."}, "notes": ["Two nearby atoms of unlike elements, from among Er, Rh and Si, were exchanged in a supercell of 72 atoms that repeats every 11.2 Å, and all atoms were relaxed in the fixed cell.", "An element's sites are numbered in the order in which the structure lists them.", "The remaining notes are on the crystal's structure and ground state.", "Er is calculated as trivalent, with its 4f electrons held in the core, so their moment and levels are left out. Its PAW file is pslibrary's, regenerated with an added f projector that was set by agreement with VASP."], "values": {"energy_to_exchange_two_nearby_atoms_eV": 1.48}, "structure": {"cell": {"a": 8.1, "c": 7.794}, "sites": [["Er", "2b", 0, 0, 0.25], ["Er", "6h", 0.4917, 0.9834, 0.25], ["Rh", "4f", "1/3", "2/3", 0.5321], ["Si", "12k", 0.167, 0.334, 0.5005]], "relaxed_in": "r²SCAN", "starting_structure": "a measured one from the Crystallography Open Database"}, "ground_state": {"method": "r²SCAN", "program": "our DFT code", "energy_above_hull_meV_per_atom": 0, "magnetic_order_without_4f_moments": "none"}, "notes_on_the_results": {"notes": ["The cheapest pair that stays exchanged is Rh–Si (2.35 Å), whose exchange takes 1.48 eV.", "The mean distance to the atoms that were nearest to each site goes from 2.35 to 2.36 Å with Si on Rh's site (1 Rh and 2 Si) and from 2.34 to 2.32 Å with Rh on Si's site (3 Si).", "A learned potential (PET-OMat) gave DFT its first guesses, and found no other low minimum by pushing the atoms around this pair, leaving aside any in which it goes back. Also relaxed: Er2–Si (4.96 Å), 4.39 eV higher; Er2–Si (5.01 Å), 4.40 eV higher; Er2–Si (5.17 Å), 4.77 eV higher. Part of that comparison is only on the relaxation's coarser k-points. Er2–Rh (2.98 Å), Er2–Si (3.00 Å), Er2–Si (3.09 Å) and Er1–Si (3.04 Å) don't count, since on relaxing one of the two atoms goes back to its own site. Further pairs were relaxed only with that potential, which puts Er1–Rh (5.17 Å), Er1–Rh (4.98 Å), Er2–Rh (3.13 Å) and 3 more higher, though it can misrank them."]}, "run_times": {"this_property": ["The learned potential PET-OMat, relaxations of a supercell with an antisite pair, 2 runs (72 atoms): 65 s (8 defect positions) and 83 s (6 defect positions) on 16 vCPUs (AMD EPYC).", "Our DFT code, r²SCAN relaxation in a fixed cell, 10 runs (72 atoms, 3×3×3 k-mesh): from 94 s (5 steps) to 5.8 min (22 steps) on 16 vCPUs (AMD EPYC), summing to 33 min.", "Our DFT code, r²SCAN single point, 20 runs: from 20 s (24 atoms, 375 k-points) to 5.8 min (72 atoms, 5×5×5 k-mesh) on 16 vCPUs (AMD EPYC), summing to 58 min.", "Our DFT code, r²SCAN single point (24 atoms, 81 k-points): 19 s on 4 vCPUs (AMD EPYC).", "Together these used 25 vCPU-hours.", "Its runs, timed or not, include those on the perfect crystal."]}}